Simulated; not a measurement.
{"formula": "Y2Pt2Ga", "space_group": "Immm", "property": "optical response and colour of a metal", "method": {"name": "r²SCAN", "program": "dft", "known_error": "In our tests on 21 metals, its reflectance near 633 nm missed the measured one by 4 percentage points in the median, but by 19 to 28 in copper, TiN and AuAl₂, and in an earlier test by 38 in VN."}, "notes": ["The spectrum is that of independent particles, without local fields or spin–orbit coupling. The free electrons' damping isn't calculated, but taken as 0.1 eV. The transitions between bands are smeared by 0.1 eV, and their lifetimes, which would smooth peaks and dips, are left out.", "A reflectance is a flat surface's at normal incidence, and the colour is that of its mirror reflection in daylight. They and ε are means over polarisations. The film is free-standing and has that mean ε, and the sunlight is AM1.5G. The sphere is far smaller than the wavelength, and a value for a range is a mean over photon energy. The dip is the lowest clear local minimum from 390 to 750 nm, and its place is only rough.", "The lowest plasmon is taken as the first energy at which ε₁ rises through zero with an ε₂ under 2, or under 5 if that zero is sharp. The strongest peak of energy loss can lie far higher. Over 8 eV ε₁ often grazes zero, so the plasmon can be many eV wide, and another zero could have counted. Its energy hasn't been tested against measurement."], "values": {"unscreened_plasma_energy_of_free_electrons_eV": 4.37, "least_unscreened_plasma_energy_over_polarisations_eV": 2.52, "polarisation_of_plasmon_and_onset": "along a", "lowest_plasmon_eV": 12.8, "interband_onset_eV": null, "reflectance_percent": {"450 nm": 37, "550 nm": 52, "633 nm": 58, "650 nm": 59}, "permittivity_at_633_nm": {"ε1": -3.0, "ε2": 14}, "dip_in_reflectance": {"wavelength_nm": 400, "reflectance_percent": 30}, "interband_ε2": {"0.5 eV": 51, "0.75 eV": 30, "1 eV": 28, "1.25 eV": 22, "1.5 eV": 19, "2 eV": 13, "3 eV": 7.5, "5 eV": 8.6}, "plasmonic_quality_−ε1/ε2_at_633_nm": 0.21, "colour_CIELAB": {"L*": 77, "a*": 0, "b*": 16, "C*": 16}, "sunlight_absorbed_by_an_opaque_piece_percent": 42, "daylight_through_a_10_nm_film_percent": 35, "width_of_hyperbolic_range_eV": 0.0, "absorption_of_a_small_sphere_in_water_um2_per_um3": {"400 to 700 nm": 25, "700 to 1350 nm": 5.7}, "mean_interband_ε2_from_800_to_2500_nm": 28}, "structure": {"cell": {"a": 4.331, "b": 5.632, "c": 8.464}, "sites": [["Y", "4i", 0, 0, 0.3016], ["Pt", "4g", 0, 0.2605, 0], ["Ga", "2b", 0, 0.5, 0.5]], "relaxed_in": "r²SCAN", "starting_structure": "a calculated one from the Alexandria database"}, "ground_state": {"method": "r²SCAN", "program": "dft", "energy_above_hull_meV_per_atom": 77, "magnetic_order": "none"}, "notes_on_the_results": {"notes": ["The free electrons' plasma energy is 4.37 eV (5.7 along a, 2.5 along b and 4.3 along c). The plasmon is given for light polarised along a, where the crystal conducts best. That polarisation's ε₁ first rises through zero at 2.72 eV, but with an ε₂ of 3.7 that is too damped to count as a plasmon. With such a loss a zero counts only if its width is under a fifth of its energy, and this one's width is 0.63 eV. The lowest zero that is sharp, or has little loss, is the plasmon at 12.80 eV.", "Up to 8 eV, the mean ε₂ of the transitions between bands has a local peak of 12 at 4.2 eV. For light polarised along a, the ε₂ of the transitions between bands is already over 1 at 0.3 eV, the lowest energy that is looked at, so no onset is given. A clear window, in which it stays under 1 just above the plasmon, is looked for only where the plasmon lies under 5 eV.", "At 633 nm, by axis, ε is −9.9 + 8.0i along a, 3.9 + 23i along b and −3.0 + 11i along c. Depending on the polarisation, it reflects 70% along a, 54% along b and 50% along c, a contrast of 20 points.", "Between 0.5 and 5 eV, a small sphere of it in water absorbs with its most prominent peak at 2.51 eV, where its cross-section for each volume is 34 μm² per μm³ and ε is −2.3 + 4.3i for the polarisation that absorbs most. By 5 eV that cross-section has risen further, to 60. The sphere's plasmon needs ε₁ near −3.5 and a small ε₂.", "From 0.50 eV to 4.80 eV, ε₁ is negative for one polarisation and positive for another, and that is the widest of several such stretches. But to count as hyperbolic it has to be larger in size than ε₂ in both, and no such range is 0.05 eV wide. Within that stretch it comes nearest at 0.88 eV, where ε is −39 + 32i along a, 19 + 27i along b and −22 + 33i along c."]}, "run_times": {"this_property": ["r²SCAN single point with independent-particle optics (5 atoms, 576 k-points, 288-point k-mesh for the optics, 88 bands, k·p interpolation between the k-points): 30 s on 4 vCPUs (AMD EPYC)."]}}